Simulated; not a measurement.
{"formula": "Sr3MgGa2", "space_group": "P4/mmm", "property": "Bader charges", "method": {"name": "r²SCAN, with Bader's analysis of the density", "program": "our DFT code", "known_error": "In our tests on over 100 crystals, our DFT code's and VASP's mean charges of an element differed by 0.01 e in the median, and by about 0.3 e at most, in perchlorates, where our DFT code's match a calculation with all the electrons."}, "notes": ["Sites are numbered by element in the order of the structure's list, and are given only where an element's atoms differ by 0.05 e or more.", "A Bader charge is not an oxidation state: in a salt it's usually smaller, and in an alloy it also counts how the atoms share the space.", "Our own script averages the atoms' charges, and gives any maximum of the density on a bond between two like atoms of a non-metal or metalloid to those atoms.", "Electrons between the atoms, as in an electride, count as an atom's unless the density has a maximum there."], "structure": {"cell": {"a": 3.921, "c": 12.303}, "sites": [["Sr", "1a", 0, 0, 0], ["Sr", "2g", 0, 0, 0.3064], ["Mg", "1d", 0.5, 0.5, 0.5], ["Ga", "2h", 0.5, 0.5, 0.1568]], "relaxed_in": "r²SCAN", "starting_structure": "a calculated one from the Alexandria database"}, "values": {"mean_charges_e": {"Sr": 1.22, "Mg": -0.83, "Ga": -1.42}, "charges_of_unlike_sites_e": {"Sr1": 1.27, "Sr2": 1.2}, "mean_basin_volumes_Å3": {"Sr": 22.4, "Mg": 43.6, "Ga": 39.2}}, "ground_state": {"method": "r²SCAN", "program": "our DFT code", "energy_above_hull_meV_per_atom": 89, "magnetic_order": "none"}, "run_times": {"this_property": ["Our DFT code, r²SCAN single point with Bader charges (6 atoms, 486 k-points): 10 s on 4 vCPUs (AMD EPYC)."]}}